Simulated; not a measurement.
{"material": "ScNi2Ga", "space_group": "Fm-3m (225)", "method": "Plane-wave PAW DFT in our DFT code, on a perfect, fully ordered crystal, which may really be disordered, or stable only at another pressure or temperature. The main method, r²SCAN, relaxed it at 0 K within its space group, and searched its primitive cell for a lower electronic or magnetic state. Its Fermi surface is in r²SCAN, PBEsol, LAK (the meta-GGA of Lebeda, Aschebrock and Kümmel), HSE06 and r²SCAN with spin–orbit coupling, all from that structure and any moments, with no further search. Spin–orbit coupling is left out unless it's named. The interpolated bands were cut into sheets at a row of energies, for a thermal mean at 295 K, and Chambers's formula was summed over the electrons' semiclassical orbits on them, without magnetic breakdown. Except in any section on phonons, the scattering isn't calculated. Every state is assumed to have either the same mean free path λ or the same relaxation time, whose size then cancels from the weak-field Hall coefficient.", "definitions": "The Hall tensor R is that of E = (R B) × J, and is negative for electrons. Its mean is a third of its trace. The Hall density is 1/|eR|, from that mean, and counts the carriers only for a single round pocket. ρλ is the resistivity times an equal path, and its mean is that of the mean conductivity. The Hall mobility is the size of the mean R over the mean resistivity, so in an anisotropic metal it mixes directions. It's left out where the anisotropy is extreme, or puts it above the mobility for every choice of axes. The ballistic conductance is per area of the named plane. x lies along a, y in the plane of a and b, and z at right angles to both.", "tests": "Our tests, as shares of a Hall tensor's largest component (or of 0.5e-10 m³/C, if that is more), for assumed scattering: in the main method, finer meshes and sheets moved about 4,000 metals' tensors at 0 K by a median 0.3%, about one in 100 by over 10%, and the worst by 56%. Our own sum over the triangles stands in for the orbits where the usual sheets failed, where ρλ differs over tenfold between directions, or where the tensors at 0 and 295 K lie very far apart. In PBEsol, VASP with BoltzTraP2 repeated 131 cells of up to 8 atoms within a median 2.5% for equal paths and 5% for equal times, though a tenth were over about 20% off, and the worst 73%. The finer settings moved the mean transverse magnetoresistance at 100 T nm by a median 0.3% of itself and up to 20%, where it's over 0.001%. HSE06's k-mesh is twice as coarse as the others', and neither it nor the phonons' meshes were tested.", "lab_check": "Our Hall coefficients missed their lab check, which was fixed beforehand for equal paths. In 15 nonmagnetic compounds at room temperature, two of them silicides and none an aluminide, the main method's differed from the measured ones by a median 59%, with one sign wrong, and 5 of 14 elements' signs were wrong too. For equal times the compounds' differed by 57%, with no sign wrong. With the phonons' own scattering they differed by 39%, with no sign wrong, in the 14 that gave a value. Most of the measurements are of films or were read off figures, and three doubtful ones were left out. Other studies of three of our worst misses, which we looked for only afterwards, differ from those used by up to tenfold and lie nearer to ours, so these figures may overstate our errors up to twofold.", "series": ["Crystals in Fm-3m with 1 Ga, 2 Ni and 1 X in the primitive cell: Hall coefficients", "Crystals in Fm-3m with 1 Ga, 1 Sc and 2 X in the primitive cell: Hall coefficients", "Crystals in Fm-3m with 2 Ni, 1 Sc and 1 X in the primitive cell: Hall coefficients"], "doubts": ["Some of these results are doubtful; see the notes after them."], "with_the_phonons'_scattering": {"method": "The linearised Boltzmann equation was solved at 295 K, at each functional's own 0 K lattice and without spin–orbit coupling, with harmonic phonons and their couplings from density-functional perturbation theory. It leaves out thermal expansion, anharmonicity, defects and all other scattering. The mean free path is ρλ over the resistivity, averaged over three axes.", "by_method": {"r²SCAN": {"Hall_coefficient_1e-10_m3_C": 1.42, "resistivity_uohm_cm": 21.6, "mean_free_path_nm": 4.03, "Hall_mobility_cm2_V_s": 6.6, "cell_lengths_A": [5.987, 5.987, 5.987]}, "PBEsol": {"Hall_coefficient_1e-10_m3_C": 1.17, "resistivity_uohm_cm": 19.4, "mean_free_path_nm": 4.46, "Hall_mobility_cm2_V_s": 6.0, "cell_lengths_A": [5.959, 5.959, 5.959]}, "RPBE": {"Hall_coefficient_1e-10_m3_C": 0.996, "resistivity_uohm_cm": 21.1, "mean_free_path_nm": 4.24, "Hall_mobility_cm2_V_s": 4.7, "cell_lengths_A": [6.112, 6.112, 6.112]}}, "the_resistivity's_lab_check": "This method missed its lab check. At room temperature the main method differed from the measured phonon-limited resistivities of 10 compounds by a factor of 1.6 on average (7 too low). Studies of one compound can differ by 70%. It differed from 16 less certain values, most of which include defects' resistance, by a factor of 1.9 on average (15 too low)."}, "Hall_coefficient_at_295_K_for_assumed_scattering_1e-10_m3_C": {"r²SCAN": {"equal_mean_free_paths": 1.11, "equal_relaxation_times": 0.847}, "PBEsol": {"equal_mean_free_paths": 1.08, "equal_relaxation_times": 0.737}, "LAK": {"equal_mean_free_paths": 1.22, "equal_relaxation_times": 1.09}, "HSE06": {"equal_mean_free_paths": 0.959, "equal_relaxation_times": 0.57}, "r²SCAN with spin–orbit coupling": {"equal_mean_free_paths": 1.11, "equal_relaxation_times": 0.853}}, "its_mean_for_equal_paths": {"sign": "All 5 methods with a value have it positive, though they share that assumption.", "range_across_methods_1e-10_m3_C": 0.261, "as_percent_of_their_mean_size": 24.0}, "from_that_mean": {"r²SCAN": {"sign": "as of holes", "Hall_density_1e22_per_cm3": 5.61, "Hall_density_per_atom": 0.752, "Hall_mobility_for_each_nm_of_path_cm2_V_s": 1.28}, "PBEsol": {"sign": "as of holes", "Hall_density_1e22_per_cm3": 5.76, "Hall_density_per_atom": 0.773, "Hall_mobility_for_each_nm_of_path_cm2_V_s": 1.25}, "LAK": {"sign": "as of holes", "Hall_density_1e22_per_cm3": 5.12, "Hall_density_per_atom": 0.687, "Hall_mobility_for_each_nm_of_path_cm2_V_s": 1.39}, "HSE06": {"sign": "as of holes", "Hall_density_1e22_per_cm3": 6.51, "Hall_density_per_atom": 0.873, "Hall_mobility_for_each_nm_of_path_cm2_V_s": 1.12}, "r²SCAN with spin–orbit coupling": {"sign": "as of holes", "Hall_density_1e22_per_cm3": 5.64, "Hall_density_per_atom": 0.756, "Hall_mobility_for_each_nm_of_path_cm2_V_s": 1.26}}, "by_band_in_r²SCAN_for_equal_paths": {"about": "The bands near the Fermi level, upwards in energy, but for those with next to no part. Two that a screw axis sticks together on a face of the zone count as one.", "bands": [{"percent_of_the_conductivity": 1.9, "part_of_the_mean_Hall_coefficient_1e-10_m3_C": 0.168}, {"percent_of_the_conductivity": 56.3, "part_of_the_mean_Hall_coefficient_1e-10_m3_C": 1.5}, {"percent_of_the_conductivity": 41.9, "part_of_the_mean_Hall_coefficient_1e-10_m3_C": -0.554}]}, "magnetoresistance": {"about": "The rise of the resistivity in a field, in % and to no finer than 0.001, for equal paths. It depends only on the field times the path. A mean is over fields and currents along x, y and z. These values have no lab check.", "transverse_mean": {"r²SCAN": {"100 T nm": 0.8, "1000 T nm": 25.0}, "PBEsol": {"100 T nm": 0.84, "1000 T nm": 26.0}, "LAK": {"100 T nm": 0.77, "1000 T nm": 23.0}, "HSE06": {"100 T nm": 0.79, "1000 T nm": 24.0}, "r²SCAN with spin–orbit coupling": {"100 T nm": 0.76, "1000 T nm": 24.0}}, "longitudinal_mean": {"r²SCAN": {"100 T nm": 0.26, "1000 T nm": 7.0}, "PBEsol": {"100 T nm": 0.28, "1000 T nm": 7.3}, "LAK": {"100 T nm": 0.24, "1000 T nm": 6.6}, "HSE06": {"100 T nm": 0.25, "1000 T nm": 7.0}, "r²SCAN with spin–orbit coupling": {"100 T nm": 0.23, "1000 T nm": 6.9}}}, "Fermi_surface": {"r²SCAN": {"rho_lambda_1e-16_ohm_m2": 8.72, "mean_speed_1e5_m_s": 5.15, "ballistic_conductance_1e15_S_m2": {"(001)": 0.759, "(110)": 0.866, "(111)": 0.935}}, "PBEsol": {"rho_lambda_1e-16_ohm_m2": 8.69, "mean_speed_1e5_m_s": 5.01, "ballistic_conductance_1e15_S_m2": {"(001)": 0.764, "(110)": 0.868, "(111)": 0.937}}, "LAK": {"rho_lambda_1e-16_ohm_m2": 8.78, "mean_speed_1e5_m_s": 4.93, "ballistic_conductance_1e15_S_m2": {"(001)": 0.743, "(110)": 0.859, "(111)": 0.932}}, "HSE06": {"rho_lambda_1e-16_ohm_m2": 8.56, "mean_speed_1e5_m_s": 6.81, "ballistic_conductance_1e15_S_m2": {"(001)": 0.785, "(110)": 0.88, "(111)": 0.945}}, "r²SCAN with spin–orbit coupling": {"rho_lambda_1e-16_ohm_m2": 8.76, "mean_speed_1e5_m_s": 5.12, "ballistic_conductance_1e15_S_m2": {"(001)": 0.756, "(110)": 0.862, "(111)": 0.93}}}, "at_0_K": {"Hall_coefficient_1e-10_m3_C": {"r²SCAN": {"equal_mean_free_paths": 1.11, "equal_relaxation_times": 0.844}}, "largest_change_of_a_component_with_finer_meshes_and_sheets_in_r²SCAN": {"equal_mean_free_paths": {"1e-10_m3_C": 0.001, "percent_of_the_largest_component": 0.1}, "equal_relaxation_times": {"1e-10_m3_C": 0.003, "percent_of_the_largest_component": 0.4}}}, "copper_calculated_likewise": {"Hall_coefficient_at_295_K_1e-10_m3_C": {"with_the_phonons'_scattering": {"r²SCAN": -0.399, "PBEsol": -0.389, "RPBE": -0.477}, "equal_mean_free_paths": {"r²SCAN": -0.357, "PBEsol": -0.358, "LAK": -0.35, "HSE06": -0.375}, "equal_relaxation_times": {"r²SCAN": -0.452, "PBEsol": -0.453, "LAK": -0.444, "HSE06": -0.472}}, "transverse_magnetoresistance_at_100_T_nm_percent": {"r²SCAN": 0.027, "PBEsol": 0.027, "LAK": 0.027, "HSE06": 0.028}}, "structure_in_r²SCAN": {"conventional_cell": {"lengths_A": [5.987, 5.987, 5.987], "angles_deg": [90.0, 90.0, 90.0]}, "primitive_vectors_A": [[0.0, 2.9935, 2.9935], [2.9935, 0.0, 2.9935], [2.9935, 2.9935, 0.0]], "fractional_sites": [["Sc", 0.0, 0.0, 0.0], ["Ni", 0.25, 0.25, 0.25], ["Ni", 0.75, 0.75, 0.75], ["Ga", 0.5, 0.5, 0.5]]}, "notes_on_the_results": {"doubts": ["In HSE06 the program warned of a possible lower state, with a gap or unpaired spins, though true metals can get that warning too. None was searched for."]}, "run_times": ["r²SCAN relaxation of the crystal, with a search for lower electronic states, in our DFT code (4 atoms): 34 s on 32 vCPUs (AMD EPYC).", "r²SCAN Fermi sheets at 295 K, with their orbits in a magnetic field, in our DFT code (4 atoms): 168 s on 16 vCPUs (Intel Xeon).", "r²SCAN Fermi sheets at 0 K, with their orbits in a magnetic field, in our DFT code, 2 runs (4 atoms): 35 to 52 s each on 16 vCPUs (Intel Xeon).", "PBEsol Fermi sheets at 295 K, with their orbits in a magnetic field, in our DFT code (4 atoms): 110 s on 16 vCPUs (Intel Xeon).", "LAK Fermi sheets at 295 K, with their orbits in a magnetic field, in our DFT code (4 atoms): 133 s on 16 vCPUs (AMD EPYC 9755).", "HSE06 Fermi sheets at 295 K, with their orbits in a magnetic field, in our DFT code (4 atoms): 141 s on 16 vCPUs (Intel Xeon).", "r²SCAN with spin–orbit coupling Fermi sheets at 295 K, with their orbits in a magnetic field, in our DFT code (4 atoms): 122 s on 16 vCPUs (Intel Xeon).", "r²SCAN phonons and their Hall coefficient, in our DFT code (4 atoms): 469 s on 32 vCPUs (AMD EPYC).", "PBEsol relaxation of the crystal, with a search for lower electronic states, in our DFT code (4 atoms): 18 s on 32 vCPUs (AMD EPYC).", "PBEsol phonons and their Hall coefficient, in our DFT code (4 atoms): 165 s on 32 vCPUs (AMD EPYC).", "RPBE relaxation of the crystal, with a search for lower electronic states, in our DFT code (4 atoms): 17 s on 32 vCPUs (AMD EPYC).", "RPBE phonons and their Hall coefficient, in our DFT code (4 atoms): 329 s on 32 vCPUs (Intel Xeon)."]}